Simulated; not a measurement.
{"guest": "P", "face": "tetragonal MoSi₂(110)", "about": "P on the face and between the atoms under it. That bears on whether it gathers at the face of a growing film of MoSi2, or is buried in it. The face was cut from the crystal with a = 3.22, c = 7.87 Å, with Mo and Si outermost.", "coverage": "1 P atom in the cell, or 1.9 on each nm²", "method": "Plane-wave PAW DFT in VASP 6.6.1, with its usual datasets at 450 eV. rev-vdW-DF2 made the structures, from the proposals of the learned potential PET-MAD. RPBE, BEEF-vdW and r²SCAN+rVV10 are single points on those, with all lengths scaled to each one's own lattice. The face is an ideal one, in a small cell with no other defect, and energies are electronic unless they say otherwise. The slab is Mo18Si36, 11.4 Å thick with its lowest 18 atoms held, in a cell of 0.54 nm² by 24.9 Å. Its k-mesh is 3×3 for structures and 5×5 for energies, which are extrapolated from a Gaussian smearing of 0.2 eV, and have a dipole correction. The slab's runs have no spin, and each state was tested for a magnet from one start in rev-vdW-DF2. Against rev-vdW-DF2's, lengths are +0.5% in RPBE, +0.0% in BEEF-vdW, -0.5% in r²SCAN+rVV10. A depth is measured from the surface that a ball of radius 4 Å traces as it rolls over the film's nuclei. An atom is on the face where that is negative, shallow down to 2.15 Å, and deep from there to 4.3 Å.", "search": "PET-MAD relaxed 90 starts of the atom, on the face and under it, and found 8 minima that leave the other atoms on their sites. DFT relaxed the lowest few of each zone, and also started in up to three shallow holes where PET-MAD has no minimum. A zone's state is the lowest that ended there. Any structure in which whole planes of the film had slid was set aside, even if lower, since these values are for the unfaulted film. PET-MAD then tried 96 bands between near minima, and 48 pushes of the atom. A top is the highest saddle that DFT converged on the lowest route that was found between two states, and was followed down on both sides. A route may begin at any site on the face whose depth is less than −0.8 Å, since moves along the face are taken to be easier. A lower state or route may exist, and a hop this near the face needn't have the bulk's barrier. Last, as a test, each buried state with a film atom over 0.6 Å off its clean site was shaken at random, by about 0.08 Å an atom, and relaxed again. One such shake can miss an unstable state.", "known_errors": ["Our check against measurements, mostly quoted ones, had only lone atoms in pure metals, with no halogen and only two on a lattice site. It added the interstitials' zero-point energies. For the deepest H's energy against the enthalpy of solution in the bulk, in 14 cases (H), rev-vdW-DF2 was off by a mean 0.11 eV (24% of their mean size), and by 21% in the changes between them, which met our mark. The first figure is 42% in RPBE, 52% in BEEF-vdW and 23% in r²SCAN+rVV10. For the face's state against the deepest, beside the enthalpy of segregation, in 15 cases (C, S, Si and H), rev-vdW-DF2 was off by a mean 0.29 eV (23% of their mean size), and by 56% in the changes between them, which missed our mark. The first figure is 25% in RPBE, 25% in BEEF-vdW and 30% in r²SCAN+rVV10. Those on a lattice site were off by 0.70 eV (50%) and 0.75 eV (79%), against measurements that we had marked beforehand as weak.", "For the barriers against measured ones, most of which are of diffusion in the bulk and were set beside the inner hop's, in 15 cases (C, H, N and O), rev-vdW-DF2 was off by a mean 0.24 eV (18% of their mean size), and by 34% in the changes between them, which missed our mark. The first figure is 17% in RPBE, 19% in BEEF-vdW and 19% in r²SCAN+rVV10.", "In random samples, the differences between a case's states and tops moved by a mean 0.01 eV (1% of their mean size) and at most 0.10 eV, in 174 cases, with two more k-points each way in rev-vdW-DF2. Lone atoms' formation energies then moved by a mean 0.01 eV (1% of their mean size) and at most 0.14 eV, in 171 cases. The Bader charges' grid wasn't tested.", "Our DFT code, a second code with its own datasets, differed on the energies between states and tops by a mean 0.02 eV (1% of their mean size) and at most 0.14 eV, in 122 cases, and in r²SCAN+rVV10 by a mean 0.02 eV (1% of their mean size) and at most 0.15 eV, in 122 cases. It didn't repeat the formation energies.", "On lattice sites, a larger slab moved those differences in rev-vdW-DF2 by a mean 0.11 eV (13% of their mean size) and at most 0.53 eV, in 18 cases, and the formation energies by a mean 0.09 eV (5% of their mean size) and at most 0.59 eV, in 20 cases.", "Between the atoms, a larger slab moved those differences in rev-vdW-DF2 by a mean 0.08 eV (4% of their mean size) and at most 0.37 eV, in 9 cases, and the formation energies by a mean 0.05 eV (4% of their mean size) and at most 0.20 eV, in 9 cases.", "With three times the starts, on the same potential, 1 of 119 states and 1 of 15 tops were new or over 0.05 eV lower."], "states": {"on the face": {"formation_energy_eV": {"from": "PH3 less 3/2 H2, in the gas", "rev-vdW-DF2": -1.73, "RPBE": -1.35, "BEEF-vdW": -1.71, "r²SCAN+rVV10": -1.71, "range": "0.38 eV, 23% of their mean size", "signs": "agree"}, "in_rev-vdW-DF2": {"depth_Å": -1.99, "height_over_the_clean_face's_outermost_atoms_Å": 1.71, "nearest_neighbours_Å": {"Si": [2.24, 2.24]}, "bader_charge_e": -1.05, "largest_move_of_a_film_atom_Å": 0.13, "strain_energy_of_the_film_without_its_guests_on_the_structures_mesh_eV": 0.17, "wavenumbers_cm-1": "96 253 366", "it_and_its_neighbours_Å": "P 0.00 0.00 1.71; Si 0.70 -1.22 -0.03; Si -0.70 1.22 -0.03"}}, "shallow": "No minimum was found that leaves the other atoms on their sites. DFT's starts there ended 3 with one of the film's atoms moved by over 1.5 Å. The lowest structure at that depth, with one of the film's atoms moved by over 1.5 Å, lies +0.85 eV from the state on the face, in rev-vdW-DF2 on the structures' mesh.", "deep": {"formation_energy_eV": {"from": "PH3 less 3/2 H2, in the gas", "rev-vdW-DF2": 4.87, "RPBE": 5.42, "BEEF-vdW": 5.26, "r²SCAN+rVV10": 5.77, "range": "0.90 eV, 17% of their mean size", "signs": "agree"}, "energy_over_that_on_the_face_eV": {"rev-vdW-DF2": 6.6, "RPBE": 6.77, "BEEF-vdW": 6.97, "r²SCAN+rVV10": 7.48, "range": "0.88 eV, 13% of their mean size", "signs": "agree"}, "in_rev-vdW-DF2": {"depth_Å": 3.73, "height_over_the_clean_face's_outermost_atoms_Å": -3.34, "nearest_neighbours_Å": {"Si": [2.13, 2.13], "Mo": [2.19, 2.56, 2.56]}, "bader_charge_e": -1.29, "largest_move_of_a_film_atom_Å": 1.16, "strain_energy_of_the_film_without_its_guests_on_the_structures_mesh_eV": 5.09, "wavenumbers_cm-1": "201 332 570", "it_and_its_neighbours_Å": "P 0.00 0.00 -3.34; Si -0.76 1.32 -4.84; Si 0.76 -1.32 -4.84; Mo 0.00 0.00 -1.15; Mo 1.96 1.13 -4.54; Mo -1.96 -1.13 -4.54"}}}, "barriers": {"rates": "By transition-state theory for one atom, at kT/h over the highest in free energy of the top and the two states, with no tunnelling or count of equivalent paths. Only that atom vibrates, harmonically and as in rev-vdW-DF2, with modes under 50 cm⁻¹ raised to that. At a top it has the two modes across its own motion.", "°C": [200, 300, 400], "from the face to the deep state": {"route": "PET-MAD's route has 7 saddles, of which DFT tried the highest 2. DFT tried the tops of 3 routes.", "inward": {"barrier_eV": {"rev-vdW-DF2": 6.75, "RPBE": 6.86, "BEEF-vdW": 7.08, "r²SCAN+rVV10": 7.54, "range": "0.79 eV, 11% of their mean size"}, "rev-vdW-DF2_zero_point_change_to_the_top_eV": 0.01, "rev-vdW-DF2_prefactor_at_300_°C_per_s": "1.8e+12"}, "outward": {"no_single_barrier_or_rate": "On PET-MAD the route passes a minimum 2.4 eV under this state, at a depth of 3.1 Å, from which it has to climb 2.8 eV. If it is that deep, it would hold the atom, and the top's height wouldn't give the time that this way takes."}}}, "doubts": ["Some of these results are doubtful; see the notes after them."], "notes_on_the_results": {"doubts": ["The deep state isn't the lowest that was found. A structure with one of the film's atoms moved by over 1.5 Å lies 5.36 eV lower, in rev-vdW-DF2 on the structures' mesh, and such structures weren't sought for themselves.", "The top before the deep state isn't on PET-MAD's lowest route, which gave none in DFT, so it may be too high. Its highest saddle lay under one of the two states."]}, "run_times": ["rev-vdW-DF2 single points on a crystal at several volumes in VASP (3 atoms): 444 s on 16 vCPUs (AMD EPYC).", "RPBE single points on a crystal at several volumes in VASP (3 atoms): 72 s on 16 vCPUs (AMD EPYC).", "BEEF-vdW single points on a crystal at several volumes in VASP (3 atoms): 454 s on 16 vCPUs (AMD EPYC).", "r²SCAN+rVV10 single points on a crystal at several volumes in VASP (3 atoms): 568 s on 16 vCPUs (AMD EPYC).", "a search with the learned potential PET-MAD, 5 runs (54 to 55 atoms): 21 to 6,835 s each on 16 vCPUs (AMD EPYC).", "rev-vdW-DF2 relaxation of a slab in VASP, with the learned potential PET-MAD choosing the steps, 17 runs (54 to 55 atoms): 303 to 2,221 s each on 16 vCPUs (AMD EPYC, Intel Xeon).", "rev-vdW-DF2 single point on a slab in VASP, with Bader's charges by critic2, 4 runs (54 to 55 atoms): 416 to 658 s each on 16 vCPUs (AMD EPYC, Intel Xeon).", "RPBE, BEEF-vdW and r²SCAN+rVV10 single points on a slab in VASP, 4 runs (54 to 55 atoms): 1,728 to 2,870 s each on 16 vCPUs (AMD EPYC, Intel Xeon).", "rev-vdW-DF2 test for spin in VASP (54 atoms): 5,185 s on 16 vCPUs (AMD EPYC).", "rev-vdW-DF2 test for spin, force constants of a guest, and single point without it in VASP, 3 runs (55 atoms): 1,616 to 4,185 s each on 16 vCPUs (AMD EPYC, Intel Xeon).", "rev-vdW-DF2 search for a saddle in VASP, with the learned potential PET-MAD choosing the steps, 6 runs (55 atoms): 1,473 to 2,662 s each on 16 vCPUs (AMD EPYC).", "rev-vdW-DF2 relaxations from a saddle's two sides in VASP, with the learned potential PET-MAD choosing the steps, 3 runs (55 atoms): 1,863 to 2,792 s each on 16 vCPUs (AMD EPYC).", "rev-vdW-DF2 band between two minima in VASP, with the learned potential PET-MAD choosing the steps, 3 runs (55 atoms): 1,876 to 6,453 s each on 32 vCPUs (AMD EPYC, Intel Xeon).", "rev-vdW-DF2 relaxation of a molecule, and its single points in four functionals, in VASP, 2 runs (2 to 4 atoms): 132 to 197 s each on 16 vCPUs (AMD EPYC)."]}